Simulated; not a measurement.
{"formula": "BaAgScF6", "space_group": "P-31c", "property": "phonon spectrum", "method": {"name": "harmonic phonons by finite displacements in r²SCAN", "program": "Our DFT code for the forces and phonopy 4.13 for the interpolation, with our own scripts for the force constants and sums", "known_error": "In our tests of r²SCAN, 11 of 136 crystals with a measured structure had an imaginary mode, and in 7 crystals whose lowest mode was at 20i to 73i cm⁻¹, VASP's lay within 9 cm⁻¹ of it."}, "notes": ["The force constants are from frozen waves at 4 distinct wavevectors, on a superlattice that is at least 11 Å across.", "The LO–TO splitting is from Born charges and ε∞ found by perturbation theory in our DFT code with r²SCAN.", "The optical frequencies at Γ are without the shift of the longitudinal modes.", "The zone's boundary is listed only where a wave doubles the cell.", "The dispersion's lines are in the reciprocal axes of the conventional cell, and run from Γ up to the wave that doubles the primitive cell. A point with * is interpolated, which is least sure for the lowest branches, and can make a real mode imaginary. At ζ = 0 the longitudinal modes have their shift for that direction.", "A negative frequency is an imaginary one.", "The remaining notes are on the crystal's structure and ground state.", "r²SCAN puts Cu's and Ag's filled d levels too high, so such a compound's gap is typically 1 to 2 eV too narrow, and can close."], "caution": "Some of these results are doubtful; see the notes after them.", "structure": {"cell": {"a": 5.916, "c": 10.698}, "sites": [["Ag", "2c", "1/3", "2/3", 0.25], ["Ba", "2b", 0, 0, 0], ["Sc", "2d", "2/3", "1/3", 0.25], ["F", "12i", 0.0542, 0.3837, 0.6423]], "relaxed_in": "r²SCAN", "starting_structure": "a calculated one from the Alexandria database"}, "values": {"has_imaginary_modes": true, "most_imaginary_frequency_cm-1": -29, "most_imaginary_at": "Γ", "highest_frequency_cm-1": 537, "optical_frequencies_at_gamma_cm-1": [-29, 39, 41, 41, 62, 62, 65, 67, 69, 69, 78, 78, 100, 100, 112, 126, 126, 136, 136, 171, 171, 173, 173, 173, 189, 195, 204, 218, 218, 225, 225, 237, 246, 264, 264, 266, 266, 288, 297, 369, 369, 378, 378, 429, 431, 431, 440, 440, 494, 495, 524], "highest_longitudinal_frequency_at_gamma_cm-1": 537, "frequencies_at_zone_boundary_cm-1": {"M": [-26, 9, 22, 30, 34, 44, 44, 56, 59, 63, 64, 65, 74, 75, 86, 94, 103, 115, 138, 146, 151, 151, 164, 167, 171, 171, 172, 179, 183, 183, 228, 230, 231, 232, 239, 243, 245, 252, 264, 269, 313, 315, 370, 373, 386, 401, 438, 441, 442, 456, 470, 493, 493, 520], "L": [11, 11, 25, 25, 33, 33, 48, 48, 63, 63, 66, 66, 82, 82, 92, 92, 99, 99, 142, 142, 152, 152, 164, 164, 174, 174, 175, 175, 182, 182, 230, 230, 232, 232, 240, 240, 247, 247, 267, 267, 314, 314, 374, 374, 393, 393, 434, 434, 444, 444, 491, 491, 504, 504], "A": [35, 35, 35, 35, 37, 37, 48, 48, 60, 60, 60, 60, 91, 91, 91, 91, 93, 93, 131, 131, 131, 131, 172, 172, 172, 172, 183, 183, 212, 212, 222, 222, 222, 222, 248, 248, 265, 265, 265, 265, 293, 293, 373, 373, 373, 373, 436, 436, 436, 436, 495, 495, 524, 524]}, "dispersion_cm-1": {"(ζ, 0, 0)": {"ζ = 0": [-29, 0, 0, 0, 39, 41, 47, 62, 62, 65, 67, 69, 69, 78, 79, 100, 104, 112, 126, 136, 136, 137, 171, 171, 173, 173, 189, 195, 198, 204, 218, 220, 225, 225, 237, 246, 264, 266, 266, 286, 288, 297, 369, 370, 378, 378, 429, 431, 440, 440, 494, 495, 524, 537], "ζ = 1/4*": [-25, 9, 22, 36, 40, 43, 53, 53, 60, 63, 65, 71, 74, 80, 83, 93, 94, 108, 131, 140, 140, 154, 165, 169, 174, 177, 182, 183, 186, 193, 224, 225, 227, 229, 240, 246, 248, 264, 264, 267, 308, 310, 373, 374, 380, 382, 430, 438, 442, 456, 493, 493, 495, 530], "ζ = 1/2": [-26, 9, 22, 30, 34, 44, 44, 56, 59, 63, 64, 65, 74, 75, 86, 94, 103, 115, 138, 146, 151, 151, 164, 167, 171, 171, 172, 179, 183, 183, 228, 230, 231, 232, 239, 243, 245, 252, 264, 269, 313, 315, 370, 373, 386, 401, 438, 441, 442, 456, 470, 493, 493, 520]}, "(ζ, ζ, 0)": {"ζ = 0": [-29, 0, 0, 0, 39, 41, 47, 62, 62, 65, 67, 69, 69, 78, 79, 100, 104, 112, 126, 136, 136, 137, 171, 171, 173, 173, 189, 195, 198, 204, 218, 220, 225, 225, 237, 246, 264, 266, 266, 286, 288, 297, 369, 370, 378, 378, 429, 431, 440, 440, 494, 495, 524, 537], "ζ = 1/3*": [12, 12, 27, 27, 40, 41, 41, 46, 54, 54, 68, 71, 72, 93, 93, 94, 98, 98, 142, 142, 157, 159, 166, 166, 174, 174, 174, 174, 177, 177, 226, 226, 235, 237, 237, 239, 250, 250, 263, 266, 315, 315, 375, 375, 375, 408, 435, 435, 457, 466, 466, 494, 494, 503], "ζ = 1/2": [-26, 9, 22, 30, 34, 44, 44, 56, 59, 63, 64, 65, 74, 75, 86, 94, 103, 115, 138, 146, 151, 151, 164, 167, 171, 171, 172, 179, 183, 183, 228, 230, 231, 232, 239, 243, 245, 252, 264, 269, 313, 315, 370, 373, 386, 401, 438, 441, 442, 456, 470, 493, 493, 520]}, "(0, 0, ζ)": {"ζ = 0": [0, 0, 0, 31, 39, 41, 41, 62, 62, 65, 69, 69, 78, 78, 78, 100, 100, 112, 126, 126, 136, 136, 171, 171, 173, 173, 173, 195, 204, 215, 218, 218, 225, 225, 246, 250, 264, 264, 266, 266, 288, 297, 369, 369, 378, 378, 431, 431, 440, 440, 494, 495, 524, 525], "ζ = 1/4*": [19, 19, 25, 34, 39, 42, 42, 58, 58, 61, 66, 66, 81, 83, 83, 97, 97, 106, 127, 127, 135, 135, 171, 171, 173, 173, 176, 191, 207, 215, 219, 219, 224, 224, 247, 249, 264, 264, 266, 266, 289, 296, 370, 370, 376, 376, 433, 433, 439, 439, 494, 495, 524, 525], "ζ = 1/2": [35, 35, 35, 35, 37, 37, 48, 48, 60, 60, 60, 60, 91, 91, 91, 91, 93, 93, 131, 131, 131, 131, 172, 172, 172, 172, 183, 183, 212, 212, 222, 222, 222, 222, 248, 248, 265, 265, 265, 265, 293, 293, 373, 373, 373, 373, 436, 436, 436, 436, 495, 495, 524, 524]}}, "density_of_states": {"bin_width_cm-1": 40, "percent_of_modes": [8, 16, 8, 7, 15, 9, 10, 4, 0, 7, 4, 5, 6, 1], "percent_imaginary": 1.5}, "mean_frequency_cm-1": null, "zero_point_energy_meV_per_atom": null, "vibrational_entropy_J_per_K_mol_atoms": null, "isochoric_heat_capacity_J_per_K_mol_atoms": null}, "ground_state": {"method": "r²SCAN", "program": "our DFT code", "energy_above_hull_meV_per_atom": 68, "magnetic_order": "none"}, "notes_on_the_results": {"notes": ["There are imaginary modes at 2 of the 4 wavevectors that were calculated. The lowest calculated mode is 29i cm⁻¹ at Γ. It has 65% of its kinetic energy on F and 21% on Ag. F moves furthest. So the crystal would distort at 0 K, unless zero-point motion prevents it. Heat can make such a structure stable, which harmonic phonons can't show.", "The sums over the modes don't count as values, since they need every mode to be real. With every imaginary mode, which is 1.5% of all, taken as a real one of the same size, the sums over the zone give a mean frequency of 211 cm⁻¹, a zero-point energy of 39.2 meV per atom, and at 298 K an entropy of 34.3 and a heat capacity of 22.2 J/(K·mol of atoms). The lowest gap in the spectrum runs from 115 to 126 cm⁻¹."]}, "run_times": {"this_property": ["Our DFT code, r²SCAN single point (18 atoms, 4×4×4 k-mesh): 16 s on 4 vCPUs (AMD EPYC).", "Our DFT code, r²SCAN single point, 47 runs: from 8 s (18 atoms, 4×4×4 k-mesh) to 29 s (36 atoms, 32 k-points) on 16 vCPUs, summing to 16 min.", "Our DFT code, r²SCAN DFPT permittivity and Born charges with their ground state (18 atoms, 48 k-points, further k-points of its own for the field's response): 26 s on 16 vCPUs (AMD EPYC).", "phonopy, phonon spectrum and thermal properties from given force constants (18 atoms): 4 s on 4 vCPUs (AMD EPYC).", "phonopy, phonon density of states from given force constants (18 atoms): 3 s on 4 vCPUs (AMD EPYC).", "phonopy, phonon dispersion from given force constants (18 atoms): 1 s on 4 vCPUs (AMD EPYC).", "Together these used 4.4 vCPU-hours."]}}